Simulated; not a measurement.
{"formula": "Y4Si2O7S3", "space_group": "I4_1/amd", "property": "surface energy and band edges", "of": {"face": "(2 1 1)", "termination": "Y (out of Y2SiO3S), with S (out of YOS) at 0.59 Å, O2S (out of Y3SiO5S) at 0.92 Å, Si at 1.74 Å, O at 1.86 Å, Y3SiO3 (out of Y3SiO5S) at 2.22 Å, O at 2.46 Å, YO (out of YOS) at 2.60 Å, YSiO3S (out of Y2SiO3S) at 3.06 Å and YSiO2S3 at 3.36 Å beneath it as cut"}, "method": {"name": "r²SCAN on a slab", "program": "dft"}, "notes": ["The cut isn't flat, but goes round some atoms.", "The slab is bare and stoichiometric. A learned potential (PET-OMat) chose its cut and starting positions, from which r²SCAN relaxed it, with its middle held.", "The remaining notes are on the crystal's structure and ground state.", "The gap in r²SCAN is typically 20 to 30% too narrow, by our tests."], "caution": "Some of these results are doubtful; see the notes after them.", "structure": {"origin_choice": 2, "cell": {"a": 11.674, "c": 13.638}, "sites": [["Y", "16g", 0.1718, 0.4218, 0.875], ["Y", "16h", 0, 0.0136, 0.3409], ["Si", "16h", 0, 0.1249, 0.0961], ["O", "8e", 0, 0.25, 0.1482], ["O", "16h", 0, 0.0178, 0.1738], ["O", "32i", 0.1224, 0.1089, 0.0415], ["S", "4a", 0, 0.75, 0.125], ["S", "4b", 0, 0.25, 0.375], ["S", "16f", 0.3535, 0, 0]], "relaxed_in": "r²SCAN", "starting_structure": "a measured one from the Crystallography Open Database", "slab": {"atoms": 320, "thickness_A": 24.4, "surface_cell": {"a": 10.71, "b": 17.95, "gamma": 82.6}}}, "values": {"surface_energy_J_per_m2": null, "ionisation_energy_eV": null, "electron_affinity_eV": null}, "ground_state": {"method": "r²SCAN", "program": "dft", "energy_above_hull_meV_per_atom": 0, "magnetic_order": "none"}, "notes_on_the_results": {"notes": ["More than 3.5 Å below the face, neighbouring atoms move 0.6 Å against each other as the slab relaxes, so it may no longer be a piece of this crystal. So its figures are unreliable, and none is given as a value.", "The cut breaks 9.4 Y–S (2.77 to 3.34 Å), 6.3 Y–O (2.39 to 2.53 Å) and 3.1 Si–O (1.62 to 1.64 Å) bonds per nm², for the two new faces together."], "on_the_method": {"known_error": "None applies, since it gives no value."}}, "run_times": {"this_property": ["The learned potential PET-OMat, first guess at the structure, which DFT may not use (64 atoms): 15 s on 4 vCPUs (AMD EPYC).", "The learned potential PET-OMat, screening and relaxations of candidate slabs, 5 runs: from 10 s (at most 128 atoms) to 29 min (at most 200 atoms, 6 faces) on 16 vCPUs, summing to 68 min.", "r²SCAN relaxation in a fixed cell, 7 runs (cell with vacuum): from 59 s (128 atoms, 4 k-points, 7 steps) to 6.0 min (320 atoms, 2 k-points, 9 steps) on 16 vCPUs (AMD EPYC), summing to 18 min.", "r²SCAN single point, 10 runs: from 18 s (64 atoms, 20 k-points) to 8.7 min (320 atoms, 4 k-points, cell with vacuum) on 16 vCPUs, summing to 19 min.", "r²SCAN single point, 2 runs (64 atoms): 25 s (16 k-points) and 33 s (12 k-points) on 4 vCPUs (AMD EPYC).", "r²SCAN single point with band energies, 4 runs: from 10 s (64 atoms, 16 k-points, bands at 1 k-point) to 9.8 min (320 atoms, 4 k-points, bands at 14 k-points, cell with vacuum) on 16 vCPUs, summing to 16 min.", "r²SCAN single point with band energies (64 atoms, 2×2×2 k-mesh, bands at 1 k-point): 24 s on 4 vCPUs (AMD EPYC).", "HSE06 single point with band energies (64 atoms, 16 k-points, bands at 1 k-point): 53 s on 32 vCPUs (AMD EPYC).", "HSE06 single point, 2 runs (128 atoms, 4 k-points, cell with vacuum): 3.9 to 6.3 min each on 16 vCPUs (AMD EPYC).", "Together these used 36 vCPU-hours.", "These runs were for 4 cuts of its faces together."]}}